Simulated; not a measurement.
{"formula": "C38H38O2", "space_group": "P-1", "property": "Bader charges", "method": {"name": "r²SCAN+rVV10, with Bader's analysis of the density", "program": "our DFT code", "known_error": "In our tests on over 100 crystals, our DFT code's and VASP's mean charges of an element differed by 0.01 e in the median, and by about 0.3 e at most, in perchlorates, where our DFT code's match a calculation with all the electrons."}, "notes": ["Sites are numbered by element in the order of the structure's list, and are given only where an element's atoms differ by 0.05 e or more.", "A Bader charge is not an oxidation state: in a salt it's usually smaller, and in an alloy it also counts how the atoms share the space.", "Our own script averages the atoms' charges, and gives any maximum of the density on a bond between two like atoms of a non-metal or metalloid to those atoms."], "caution": "The crystal's structure or ground state is in some doubt; see the notes after the results.", "values": {"mean_charges_e": {"C": 0.03, "H": 0.03, "O": -1.17}, "charges_of_unlike_sites_e": {"C1": 0.0, "C2": -0.05, "C3": -0.04, "C4": -0.04, "C5": -0.03, "C6": 0.08, "C7": -0.01, "C8": -0.01, "C9": -0.04, "C10": 0.0, "C11": -0.05, "C12": 0.46, "C13": -0.02, "C14": -0.05, "C15": -0.05, "C16": 0.51, "C17": -0.04, "C18": -0.04, "C19": -0.04, "H1": 0.01, "H2": 0.06, "H3": 0.02, "H4": 0.07, "H5": 0.04, "H6": 0.04, "H7": 0.0, "H8": 0.01, "H9": 0.01, "H10": 0.03, "H11": 0.04, "H12": 0.06, "H13": 0.01, "H14": 0.05, "H15": -0.01, "H16": 0.04, "H17": 0.06, "H18": 0.02, "H19": 0.05}, "mean_basin_volumes_Å3": {"C": 10.2, "H": 6.6, "O": 13.8}}, "structure": {"cell": {"a": 5.397, "b": 8.008, "c": 15.642, "alpha": 92.94, "beta": 95.06, "gamma": 91.81}, "sites": [["C", "2i", 0.0099, 0.1411, 0.0605], ["C", "2i", 0.0078, 0.2845, 0.1222], ["C", "2i", 0.0303, 0.6191, 0.2221], ["C", "2i", 0.0356, 0.758, 0.2792], ["C", "2i", 0.0939, 0.2586, 0.4504], ["C", "2i", 0.1169, 0.7586, 0.6214], ["C", "2i", 0.164, 0.993, 0.9346], ["C", "2i", 0.1755, 0.1352, 0.9952], ["C", "2i", 0.208, 0.3513, 0.1709], ["C", "2i", 0.2083, 0.4966, 0.2306], ["C", "2i", 0.225, 0.778, 0.3455], ["C", "2i", 0.2527, 0.5959, 0.6228], ["C", "2i", 0.2945, 0.9051, 0.6086], ["C", "2i", 0.3274, 0.9928, 0.8681], ["C", "2i", 0.3512, 0.2675, 0.985], ["C", "2i", 0.3982, 0.5185, 0.299], ["C", "2i", 0.4071, 0.6595, 0.3556], ["C", "2i", 0.4995, 0.1198, 0.8625], ["C", "2i", 0.5116, 0.2588, 0.9221], ["H", "2i", 0.0201, 0.2854, 0.5124], ["H", "2i", 0.1043, 0.1491, 0.7298], ["H", "2i", 0.0375, 0.778, 0.6832], ["H", "2i", 0.1123, 0.3929, 0.8314], ["H", "2i", 0.1735, 0.6644, 0.869], ["H", "2i", 0.1243, 0.4894, 0.6286], ["H", "2i", 0.1947, 0.1429, 0.4549], ["H", "2i", 0.2265, 0.3595, 0.4395], ["H", "2i", 0.1978, 0.0227, 0.6069], ["H", "2i", 0.2343, 0.8876, 0.3895], ["H", "2i", 0.3121, 0.8898, 0.82], ["H", "2i", 0.3843, 0.291, 0.1676], ["H", "2i", 0.3426, 0.5769, 0.5628], ["H", "2i", 0.3572, 0.3772, 0.0285], ["H", "2i", 0.377, 0.886, 0.5475], ["H", "2i", 0.3527, 0.6404, 0.0831], ["H", "2i", 0.3756, 0.8845, 0.1881], ["H", "2i", 0.4456, 0.9181, 0.66], ["H", "2i", 0.4447, 0.3219, 0.5931], ["O", "2i", 0.438, 0.606, 0.6941]], "relaxed_in": "r²SCAN+rVV10", "starting_structure": "a measured one from the Crystallography Open Database"}, "ground_state": {"method": "r²SCAN+rVV10", "program": "our DFT code", "energy_above_hull_meV_per_atom": 149, "magnetic_order": "none"}, "notes_on_the_results": {"notes": ["The remaining notes are on the crystal's structure and ground state.", "Its volume ends 8% smaller than in the measured structure from which it began. The calculation leaves out thermal and zero-point expansion.", "In our tests on crystals of molecules, so narrow a gap in r²SCAN+rVV10 was typically 25 to 40% narrower than HSE06's, which may itself be too narrow."]}, "run_times": {"this_property": ["Our DFT code, r²SCAN+rVV10 single point with Bader charges (78 atoms, 70 k-points): 45 s on 16 vCPUs (AMD EPYC)."]}}